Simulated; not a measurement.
{"reaction": "B(NEtMe)3 + NH3 → B(NH2)(NEtMe)2 + HNEtMe", "what": "Exchange of NEtMe in tris(ethylmethylamino)borane with NH3, in the gas", "ligands": {"NEtMe": "ethylmethylamido", "NH2": "amido"}, "about": "Each species is calculated as one uncharged molecule in vacuum, in its lowest form found, whatever its form in a real solid, liquid or vapour. Molecules are chosen to fill series, and some have never been made.", "series": ["Exchange of NEtMe in M(NEtMe)3 with NH3, in the gas", "Exchange of X in BX3 with NH3, in the gas", "Exchange of NEtMe in B(NEtMe)3 with a co-reactant, in the gas"], "method": {"program": "The DFT code, in Gaussian basis sets, with all electrons and scalar relativity (X2C).", "structures": "Shapes, conformers and spins were searched with the learned potential OrbMol-v2. The lowest few of each spin were then relaxed in PBE0-D3(BJ), which also gave the harmonic vibrations. That used x2c-TZVPPall on C and H, and the energies' basis on other atoms.", "energies": "Single points on those structures, each with a search for lower electronic states, in x2c-TZVPPall (quadruple zeta from K on) with added diffuse functions, and with no counterpoise correction. Open shells are unrestricted, and so is a singlet where that lowers it. Each species has the spin that is lowest in ωB97M-V, which is the main method. ωB97M(2) is a double hybrid.", "CCSD(T)": "On restricted Hartree–Fock orbitals, in x2c-TZVPPall, plus MP2's change on going to x2c-QZVPPall with added diffuse functions. Hf to Hg instead have cc-pwCVTZ-PP and cc-pwCVQZ-PP, with core potentials. The valence is correlated, with any shells just under it, and the rest is frozen. It isn't extrapolated to a complete basis.", "thermal_terms": "An ideal gas at 1 bar, of rigid rotors with PBE0-D3(BJ)'s unscaled harmonic vibrations. The entropy of modes under about 100 cm⁻¹ is damped by Grimme's formula. Only one conformer counts, so entropies and free energies of floppy molecules are rough. All the methods share these terms, and the spin–orbit shift.", "charges_and_bond_orders": "Intrinsic charges and spin populations come from the DFT code's own form of intrinsic atomic orbitals, and bond orders are Wiberg–Mayer indices in similar orbitals.", "spin_orbit_coupling": "Only degenerate radicals' first-order lowering is counted, from their PBE0 orbitals, or for a free atom from the DFT code's built-in PBE atom."}, "check_against_measurements": "This reaction counts as unchecked, as the check had too few cases like it. On 30 measured exchange enthalpies (nearly all the mean, per ligand, of replacing all of a centre's halides, methyls or hydrides with HF or water), ωB97M-V is off by a mean of 5 kJ/mol (11%), and passes the marks that were set beforehand.", "check_of_the_search": "Of 139 random reactions that were searched again, with 2.5 times the effort and other random starts, 0 of 263 species and 2 of 32 saddles came out over 4 kJ/mol lower. The largest fall in a barrier was 41 kJ/mol (13%). The reaction enthalpies moved by a mean of 0.1 kJ/mol (0.04%). That leaves out 1 whose repeat hadn't ended.", "products_less_reactants": {"enthalpy_at_298_K_kJ_per_mol": {"ωB97M-V": 0.2, "PBE0-D3(BJ)": -1.6, "r²SCAN-D4": -0.9, "ωB97M(2)": 1.1, "CCSD(T)": 2.3}, "agreement": "The 5 values leave its sign open, as at least one is within 4 kJ/mol of zero. They span 4 kJ/mol.", "its_parts_kJ_per_mol": {"ωB97M-V electronic energy": -1.0, "spin–orbit shift": 0.0, "PBE0-D3(BJ) zero-point energy": 4.0, "heating to 298 K": -2.9}, "PBE0-D3(BJ)_entropy_at_298_K_J_per_mol_K": 47, "ωB97M-V_Gibbs_energy_at_1_bar_kJ_per_mol": {"298 K": -14, "500 K": -25, "700 K": -36}, "D3(BJ)_dispersion's_part_of_PBE0's_value_kJ_per_mol": 13.5}, "barrier": {"path": "One step, in the reactant's spin, in which one molecule of the co-reactant binds to the centre, and passes a hydrogen to the leaving ligand's donor atom. No other mechanism was searched, and one may be faster. Any complex of the two reactants isn't calculated here. Where a Lewis acid meets a base such as NH3 or H2O, the barrier from their complex can be higher by 100 kJ/mol or more.", "search": "It's the lowest found in 48 tries with the learned potential OrbMol-v2, refined in PBE0-D3(BJ). Only the potential's own saddle, which lies close by, was followed downhill to both sides.", "check_against_measurements": "This kind of step is unchecked, as the check had no such case. A check on 9 measured activation energies (of β-hydride elimination from alkyls of B, Al and Ga, and of the decay of SiH4, Si2H6 and GeH4) missed its marks, as only 5 gave a saddle in PBE0. With ωB97M-V added for such saddles, 9 of the same cases give one, and ωB97M-V is off by a mean of 10 kJ/mol (6.3%), and most on Si2H6, whose saddle lies under its products. Its changes between like molecules are 83% off, and too few are clear for a verdict.", "from_the_separate_reactants_to_the_saddle_without_tunnelling": {"enthalpy_at_298_K_kJ_per_mol": {"ωB97M-V": 117.9, "PBE0-D3(BJ)": 109.6, "r²SCAN-D4": 109.9, "ωB97M(2)": 121.0, "CCSD(T)": 119.5}, "agreement": "The 5 values agree on its sign. They span 11 kJ/mol, or 10% of ωB97M-V's.", "its_parts_kJ_per_mol": {"ωB97M-V electronic energy": 126.5, "spin–orbit shift": 0.0, "PBE0-D3(BJ) zero-point energy": -2.9, "heating to 298 K": -5.7}, "PBE0-D3(BJ)_entropy_at_298_K_J_per_mol_K": -157, "ωB97M-V_Gibbs_energy_at_1_bar_kJ_per_mol": {"298 K": 165, "500 K": 196, "700 K": 227}, "D3(BJ)_dispersion's_part_of_PBE0's_value_kJ_per_mol": -19.5}, "saddle_in_PBE0-D3(BJ)": {"imaginary_wavenumber_cm⁻¹": 1444, "breaking": [{"bond": "N–H", "length_Å": 1.258, "order": 0.45}, {"bond": "B–N", "length_Å": 1.66, "order": 0.69}], "forming": [{"bond": "N–H", "length_Å": 1.339, "order": 0.37}, {"bond": "B–N", "length_Å": 1.634, "order": 0.72}], "moving_hydrogen's_intrinsic_charge_e": 0.33, "centre's_intrinsic_charge_e": 0.38, "atoms_Å": "B 0.000 0.000 0.000; C 2.874 -2.298 -0.843; C 1.967 -1.112 -1.138; N 0.655 -1.220 -0.548; C -0.175 -2.213 -1.175; H 2.469 -3.224 -1.255; H 2.996 -2.434 0.233; H 3.861 -2.147 -1.288; H 1.906 -0.991 -2.234; H 2.438 -0.199 -0.766; H -0.291 -2.062 -2.263; H 0.222 -3.225 -1.037; H -1.176 -2.194 -0.743; C 0.746 2.010 -2.789; C -0.304 0.994 -2.351; N -0.592 0.986 -0.941; C -1.444 2.063 -0.521; H 1.712 1.787 -2.332; H 0.466 3.027 -2.504; H 0.872 1.996 -3.875; H 0.024 -0.001 -2.649; H -1.234 1.186 -2.907; H -1.063 3.054 -0.808; H -2.456 1.982 -0.950; H -1.548 2.084 0.565; C 1.396 2.968 2.145; C 1.489 2.046 0.942; N 0.919 0.730 1.173; C 1.810 -0.124 1.939; H 1.917 2.561 3.013; H 0.352 3.130 2.423; H 1.840 3.940 1.919; H 2.542 1.939 0.642; H 0.972 2.490 0.093; H 2.019 0.302 2.925; H 1.359 -1.106 2.077; H 2.768 -0.275 1.429; N -1.110 -0.369 1.141; H -0.298 0.445 1.652; H -2.070 -0.128 0.947; H -1.054 -1.308 1.507"}}, "rates": {"method": "Transition-state theory for this one path, with no tunnelling or recrossing, for a free precursor molecule in 100 Pa of the co-reactant. It's capped where the step or its reverse would outrun the collisions of hard spheres 5 Å across. Where the two bind by over about 90 kJ/mol, most of the precursor can be held as their complex, and reacts more slowly than this. It's the forward rate alone, in the high-pressure limit, so a small molecule at a reactor's pressure can be far slower, and a surface far faster. The rates aren't checked against measurements, and an error of 10 kJ/mol changes one 8-fold at 300 °C. The methods share their entropies, whose error can be tenfold too, and isn't in the spread.", "200 °C": {"log10_of_the_rate_per_s": {"ωB97M-V": -11.2, "PBE0-D3(BJ)": -10.3, "r²SCAN-D4": -10.3, "ωB97M(2)": -11.6, "CCSD(T)": -11.4}, "spread_across_methods_in_powers_of_ten": 1.3, "in_ωB97M-V": {"set_by": "the saddle", "ΔH_kJ_per_mol": 118, "log10_of_the_prefactor_of_exp(−ΔH/RT)_per_s": 1.8}}, "300 °C": {"log10_of_the_rate_per_s": {"ωB97M-V": -8.9, "PBE0-D3(BJ)": -8.1, "r²SCAN-D4": -8.1, "ωB97M(2)": -9.1, "CCSD(T)": -9.0}, "spread_across_methods_in_powers_of_ten": 1.0, "in_ωB97M-V": {"set_by": "the saddle", "ΔH_kJ_per_mol": 119, "log10_of_the_prefactor_of_exp(−ΔH/RT)_per_s": 2.0}}, "400 °C": {"log10_of_the_rate_per_s": {"ωB97M-V": -7.2, "PBE0-D3(BJ)": -6.5, "r²SCAN-D4": -6.5, "ωB97M(2)": -7.4, "CCSD(T)": -7.3}, "spread_across_methods_in_powers_of_ten": 0.9, "in_ωB97M-V": {"set_by": "the saddle", "ΔH_kJ_per_mol": 120, "log10_of_the_prefactor_of_exp(−ΔH/RT)_per_s": 2.1}}}, "species": [{"species": "B(NEtMe)3", "name": "tris(ethylmethylamino)borane", "formula": "C9H24BN3", "spin": "singlet", "starts_relaxed": {"by the learned potential": 48, "by DFT, until clearly higher": 2}, "in_PBE0-D3(BJ)": {"bonds_to_the_centre": [{"ligand": "NEtMe", "count": 3, "distances_Å": {"B–N": 1.437}, "bond_order": 1.12, "relaxed_force_constant_N_per_m": 522, "ligand's_intrinsic_charge_e": -0.12}], "angles_degrees": {"N–B–N": [120]}, "centre's_charge_e": {"intrinsic": 0.35, "Bader": 2.24}, "dipole_moment_D": 0.03, "highest_filled_level_eV": -5.83, "orbital_gap_eV": 5.58, "zero_point_energy_kJ_per_mol": 891.3, "entropy_at_298_K_J_per_mol_K": 534, "strongest_harmonic_infrared_bands_[cm⁻¹,km/mol]": [[1318, 217], [1467, 324], [1534, 301], [2976, 210], [2991, 306]], "atoms_Å": "B 0.000 0.000 0.000; C -1.037 -3.088 1.459; C 0.193 -2.249 1.144; N 0.052 -1.436 -0.040; C -0.030 -2.179 -1.270; H -1.258 -3.803 0.664; H -1.912 -2.448 1.591; H -0.886 -3.656 2.379; H 1.065 -2.912 1.045; H 0.391 -1.589 1.989; H 0.814 -2.876 -1.352; H -0.949 -2.772 -1.365; H 0.014 -1.497 -2.118; C -3.258 1.019 -1.045; C -2.043 0.211 -1.478; N -0.795 0.717 -0.958; C -0.407 2.001 -1.480; H -3.213 2.048 -1.404; H -3.331 1.043 0.045; H -4.173 0.572 -1.440; H -2.008 0.177 -2.577; H -2.164 -0.815 -1.133; H -0.415 1.987 -2.578; H -1.063 2.822 -1.164; H 0.604 2.242 -1.155; C -0.001 1.857 3.048; C 0.323 1.962 1.565; N 0.767 0.719 0.979; C 2.045 0.257 1.454; H 0.873 1.577 3.638; H -0.778 1.108 3.217; H -0.361 2.816 3.429; H 1.085 2.742 1.418; H -0.571 2.289 1.034; H 2.038 -0.049 2.508; H 2.372 -0.597 0.863; H 2.800 1.048 1.352"}}, {"species": "NH3", "name": "ammonia", "formula": "H3N", "smiles": "N", "spin": "singlet"}, {"species": "B(NH2)(NEtMe)2", "name": "aminobis(ethylmethylamino)borane", "formula": "C6H18BN3", "spin": "singlet", "starts_relaxed": {"by the learned potential": 40, "by DFT, until clearly higher": 3}, "in_PBE0-D3(BJ)": {"bonds_to_the_centre": [{"ligand": "NH2", "count": 1, "distances_Å": {"B–N": 1.429}, "bond_order": 1.17, "relaxed_force_constant_N_per_m": 545, "ligand's_intrinsic_charge_e": -0.13}, {"ligand": "NEtMe", "count": 2, "distances_Å": {"B–N": 1.435}, "bond_order": 1.11, "relaxed_force_constant_N_per_m": 529, "ligand's_intrinsic_charge_e": -0.12}], "angles_degrees": {"N–B–N": [119, 122]}, "centre's_charge_e": {"intrinsic": 0.38, "Bader": 2.25}, "dipole_moment_D": 0.39, "highest_filled_level_eV": -5.7, "orbital_gap_eV": 5.49, "zero_point_energy_kJ_per_mol": 668.1, "entropy_at_298_K_J_per_mol_K": 465, "strongest_harmonic_infrared_bands_[cm⁻¹,km/mol]": [[1319, 183], [1439, 230], [1543, 292], [1628, 173], [2986, 162]], "atoms_Å": "B 0.000 0.000 0.000; N -0.445 1.128 -0.755; H -0.821 1.055 -1.681; H -0.438 2.065 -0.399; C 0.390 2.408 2.439; C -0.466 1.174 2.179; N 0.186 0.135 1.416; C 1.151 -0.627 2.165; H 0.697 2.878 1.502; H 1.296 2.159 2.993; H -0.163 3.145 3.025; H -1.377 1.467 1.653; H -0.790 0.756 3.142; H 0.679 -1.259 2.931; H 1.726 -1.268 1.501; H 1.865 0.026 2.680; C -0.699 -1.632 -2.957; C 0.514 -1.296 -2.098; N 0.252 -1.239 -0.678; C 0.102 -2.528 -0.056; H -1.120 -2.604 -2.695; H -0.426 -1.666 -4.014; H -1.489 -0.888 -2.833; H 0.925 -0.334 -2.410; H 1.299 -2.040 -2.283; H 1.048 -3.088 -0.024; H -0.624 -3.151 -0.591; H -0.263 -2.418 0.963"}}, {"species": "HNEtMe", "name": "ethylmethylamine", "formula": "C3H9N", "smiles": "CCNC", "spin": "singlet"}], "run_times": ["search over shapes, conformers and spins, with the learned potential OrbMol-v2, 4 runs (4 to 37 atoms): 11 to 288 s each on 4 vCPUs (AMD EPYC).", "PBE0-D3(BJ) relaxations and vibrations, in the DFT code, 2 runs (28 to 37 atoms): 121 to 252 s each on 16 vCPUs (AMD EPYC).", "single points in four functionals, with PBE0's charges and bond orders, in the DFT code, 3 runs (28 to 41 atoms): 130 to 265 s each on 16 vCPUs (AMD EPYC).", "PBE0-D3(BJ) relaxations and vibrations, in the DFT code, 2 runs (4 to 13 atoms): 7 to 25 s each on 4 vCPUs (AMD EPYC).", "single points in four functionals, with PBE0's charges and bond orders, in the DFT code, 2 runs (4 to 13 atoms): 15 to 39 s each on 4 vCPUs (AMD EPYC).", "CCSD(T) in a triple-zeta basis, and MP2 in a quadruple-zeta one, in the DFT code, 3 runs (28 to 41 atoms): 31 to 93 s each on one H200.", "CCSD(T) in a triple-zeta basis, and MP2 in a quadruple-zeta one, in the DFT code (4 atoms): 3 s on 4 vCPUs (AMD EPYC).", "CCSD(T) in a triple-zeta basis, and MP2 in a quadruple-zeta one, in the DFT code (13 atoms): 26 s on 8 vCPUs (AMD EPYC).", "search for the saddle point, with the learned potential OrbMol-v2 (41 atoms): 1,765 s on 4 vCPUs (AMD EPYC).", "PBE0-D3(BJ) saddle search and vibrations, in the DFT code (41 atoms): 266 s on 16 vCPUs (AMD EPYC)."]}